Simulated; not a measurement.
{"formula": "Tl2AgI3", "space_group": "R-3", "property": "electronic permittivity and Born charges", "method": {"name": "HSE06 perturbation theory, with the ions held, on the structure from r²SCAN+rVV10", "program": "dft", "known_error": "In our tests of HSE06 on 19 crystals without moments, the electronic permittivity was typically 2% from the measured one, and at worst 35% too low."}, "notes": ["The indices and the reflectance, at normal incidence, hold well below the gap and above the vibrations, and the polarisability is by Clausius and Mossotti's relation. A single permittivity is a mean over directions, and the single index and the reflectance follow from the mean electronic permittivity. The principal indices are listed lowest first, and the birefringence is their spread.", "Tensors have x along a and y in the plane of a and b, and a Born tensor is that of the atom at its site's listed position, with a row for each direction of the field. An element's sites are numbered in the structure's order.", "The structure's stability wasn't tested in HSE06.", "The values leave out spin–orbit coupling.", "The remaining notes are on the crystal's structure and ground state.", "r²SCAN+rVV10 puts Cu's and Ag's filled d levels too high, so such a compound's gap is typically 1 to 2 eV too narrow, and can close.", "With spin–orbit coupling a gap in r²SCAN+rVV10 is usually too narrow, so it needn't be nearer the real one than the gap without."], "caution": "Some of these results are doubtful; see the notes after them.", "structure": {"cell": {"a": 10.412, "c": 19.757}, "sites": [["Tl", "18f", 0.032, 0.4059, 0.076], ["Ag", "3a", 0, 0, 0], ["Ag", "6c", 0, 0, 0.1567], ["I", "3b", 0, 0, 0.5], ["I", "6c", 0, 0, 0.2973], ["I", "18f", 0.0032, 0.2478, 0.9104]], "relaxed_in": "r²SCAN+rVV10", "starting_structure": "a measured one from the Crystallography Open Database"}, "values": {"electronic_permittivity": 6.1, "refractive_index": 2.47, "principal_refractive_indices": [2.461, 2.461, 2.487], "birefringence": 0.026, "reflectance_below_the_gap": 0.179, "electronic_polarisability_Å3_per_formula_unit": 31.0, "electronic_permittivity_tensor": [[6.06, 0, 0], [0, 6.06, 0], [0, 0, 6.19]], "born_charges_e": [{"site": "Tl", "mean": 2.17, "tensor": [[2.28, 0.18, -0.05], [0.12, 2.13, 0.21], [-0.06, 0.13, 2.09]]}, {"site": "Ag1", "mean": 1.57, "tensor": [[1.54, -0.1, 0], [0.1, 1.54, 0], [0, 0, 1.65]]}, {"site": "Ag2", "mean": 1.21, "tensor": [[1.15, -0.03, 0], [0.03, 1.15, 0], [0, 0, 1.32]]}, {"site": "I1", "mean": -2.15, "tensor": [[-2.26, 0.01, 0], [-0.01, -2.26, 0], [0, 0, -1.95]]}, {"site": "I2", "mean": -1.83, "tensor": [[-1.87, -0.02, 0], [0.02, -1.87, 0], [0, 0, -1.74]]}, {"site": "I3", "mean": -1.86, "tensor": [[-1.9, 0.07, -0.08], [0.07, -1.79, -0.09], [-0.08, -0.02, -1.9]]}]}, "ground_state": {"method": "r²SCAN+rVV10", "program": "dft", "energy_above_hull_meV_per_atom": 0, "magnetic_order": "none"}, "notes_on_the_results": {"notes": ["Those differ slightly, which adds to the error of any difference between the runs, and can by itself fail a check.", "The field's first k-mesh was too coarse, so HSE06's response is from a finer one.", "The remaining notes are on the crystal's structure and ground state.", "The ground state's band edges weren't searched for again with spin–orbit coupling, so its gap with that may be too wide."]}, "run_times": {"this_property": ["HSE06 single point (18 atoms, 9 k-points): 32 s on 16 vCPUs (Intel Xeon).", "HSE06 DFPT permittivity and Born charges with their ground state (18 atoms, 9 k-points): 17 min on 32 vCPUs (Intel Xeon).", "r²SCAN DFPT permittivity and Born charges with their ground state (18 atoms, 9 k-points): 2.1 min on 16 vCPUs (Intel Xeon).", "r²SCAN DFPT permittivity and Born charges with their ground state (18 atoms, 3×3×3 k-mesh, further k-points of its own for the field's response): 69 s on 16 vCPUs (AMD EPYC).", "HSE06 DFPT permittivity and Born charges with their ground state (18 atoms, 32 k-points, further k-points of its own for the field's response): 6.2 min on 32 vCPUs (Intel Xeon).", "Together these used 14 vCPU-hours."]}}